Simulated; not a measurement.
{"material": "amorphous SiO₂/largely crystalline HfO₂ with an oxide layer of Sc, at 3.6×10¹⁴ cations/cm²", "family": "thinner and thicker dipole layers between amorphous silica and largely crystalline hafnia", "design": {"dopant": "Sc", "codopant": null, "share": 50, "cations": 4}, "added_cations_1e14_per_cm2": {"Sc": 3.63}, "method": "Learned potentials made this structure. NEP89 quenched the two films, and PET-MAD relaxed them, and then, with every mass set to 25 u, melted the middle of the stack at 5000 K, held it at 3200 K for 4.5 ps, cooled it to 1400 K in 9 ps and then to 100 K, and relaxed it. r²SCAN at 500 eV (PAW, Γ point, dipole correction) then relaxed it for up to 12 steps, towards 0.12 eV/Å. Atoms tagged 0 stayed where the potentials put them, and those tagged 2 moved as one body. The undoped stacks' and crystalline oxides' values were calculated beforehand in the DFT code, with the same PAW files. A threshold shift is the vacuum step of a blank, which is the same stack with a layer of HfO₂, less this stack's. The blank's layer has as many cations as this one. What HSE06 adds to the blank is taken from a blank with eight. No cell was tested for whether bonds still join the silica to the hafnia.", "check_against_measurements": "At this dose the method failed its check. With La, Al and Y, mean shifts from the blank were 0.165 V off, where predicting no shift gives 0.166, though the three came out in the measured order. From the stack with no layer, which wasn't the check's zero, they were 0.05 V off. The measured values were interpolated or scaled from other doses, and the other elements and quantities are unchecked at this one. Measured with Sc alone, in other stacks: −0.05 V for a whole film of its oxide, with fixed charge taken out (Adachi et al., ECS Transactions 11(4), 157, 2007).", "limits": "There is no silicon channel, gate metal or fixed charge, and the layer was put at the interface by hand. The potentials have no explicit long-range electrostatics. PET-MAD's energies favour large dipoles more than r²SCAN's do, so it probably exaggerates differences between layers. The slab's free faces can set its gap. The melt's height is fixed by an assumed volume for each oxide, which the added thickness mostly repeats.", "note": "This is one small glass. Its step scatters from glass to glass by 0.6 to 1.2 V, depending on the layer, so only the mean of many is a prediction. A state's shares are as the DFT code divides it among the atoms, and another division would give other shares.", "zero_of_the_shifts": "The blank only adds HfO₂ to HfO₂, which should shift nothing, yet its vacuum step lies 0.21 ± 0.05 V from that of the stack with no layer, for an unknown cause. So the zero of these shifts is unsure by about that much, and those from the blank were mostly more negative than the measured ones. This layer's mean shift is negative from the blank and positive from the stack with no layer, so the calculation doesn't show which way it moves a threshold.", "threshold_shift_of_all_cells_V": {"mean": -0.007, "standard_error": 0.067, "cells": 128, "mean_from_the_stack_with_no_layer": 0.206}, "r2SCAN": {"vacuum_step_hafnia_less_silica_eV": -1.633, "slab_gap_eV": 3.83, "highest_filled_state_shares": {"Si": 0.01, "O": 0.95, "Hf": 0.01, "Sc": 0.03}, "lowest_empty_state_shares": {"Si": 0.0, "O": 0.44, "Hf": 0.56, "Sc": 0.0}, "threshold_shift_V": -0.775, "largest_force_left_eV_per_angstrom": 0.058, "dopants": {"Sc": {"effective_coordination_number": 4.45, "oxygen_bond_angstrom": 2.067, "share_of_its_oxygens_on_Si": 0.54, "share_of_its_oxygens_on_Hf": 0.46}}, "Si_O_Si_bridges": 40, "oxygens_on_one_Si": 16, "O_O_bonds": 0}, "structure_from_the_learned_potentials": {"cell_angstrom": [10.5, 10.5, 28.0], "elements": "Si O O O O O Si O O O O O Si Si O Si O O O Si O O O Si O Si Si Si O O Si Si O Si Si Si O O O Si Si O Si O O Si O O O O O Si O Si O O O O Si O Si O Si O O O O O O O O O O O O O O O Hf Hf O O O O O Hf Hf Hf Hf O O O O O O O Hf O Hf Hf O Hf O Hf Hf O O O O O Hf O O O O O O Hf O O O Hf O O Hf Hf O Hf O O Hf O Hf Hf O Hf O O O O O O Hf Hf O O Sc Sc Sc O O O Sc O", "tags": "1101111100111111100001001000011101100010000010000010101010100010111001111112221212212121112122112122222122211121121221121211111222122122111222111111111111", "positions_angstrom": [[10.473, 1.561, 11.931], [8.676, 8.89, 18.915], [5.498, 1.942, 7.986], [5.208, 6.323, 11.159], [9.371, 0.431, 12.392], [3.623, 8.004, 10.06], [2.52, 6.878, 9.652], [3.53, 0.126, 14.141], [8.62, 5.064, 6.887], [3.021, 6.167, 8.193], [1.818, 1.846, 15.06], [7.423, 5.234, 11.704], [5.07, 7.904, 10.785], [5.851, 4.961, 11.811], [2.26, 6.05, 11.036], [0.644, 8.319, 14.376], [1.146, 4.96, 13.215], [2.45, 4.68, 5.984], [6.457, 4.384, 8.215], [3.416, 8.642, 6.448], [3.221, 0.674, 7.626], [8.347, 5.924, 9.361], [1.993, 8.897, 7.243], [6.089, 3.212, 7.164], [1.098, 7.612, 12.996], [8.752, 9.887, 7.509], [2.376, 6.126, 6.678], [6.188, 8.374, 7.998], [5.011, 3.895, 6.161], [3.97, 1.628, 10.104], [10.089, 4.596, 12.841], [5.045, 2.09, 11.268], [9.232, 0.253, 6.209], [8.483, 6.222, 10.958], [0.966, 10.276, 17.866], [0.744, 7.982, 7.77], [3.233, 3.182, 7.979], [9.786, 8.64, 7.681], [1.092, 7.583, 9.301], [7.53, 5.58, 8.002], [8.826, 3.444, 6.788], [0.48, 1.343, 7.826], [0.002, 1.269, 6.267], [3.533, 9.895, 5.417], [9.859, 5.593, 11.558], [3.462, 3.5, 6.38], [7.404, 2.807, 6.316], [4.726, 8.61, 7.381], [8.807, 0.345, 8.828], [3.287, 2.171, 5.473], [3.308, 6.407, 13.505], [3.953, 1.818, 8.528], [5.436, 8.915, 11.973], [2.821, 0.724, 6.02], [10.004, 3.009, 12.451], [9.991, 2.781, 5.86], [5.483, 3.626, 10.95], [9.069, 2.975, 8.33], [1.955, 6.25, 12.64], [6.768, 6.92, 7.58], [9.789, 1.638, 8.887], [0.836, 6.633, 6.84], [2.015, 0.646, 13.958], [7.237, 9.408, 7.335], [6.225, 0.946, 11.398], [10.466, 1.697, 10.324], [9.037, 4.704, 14.041], [3.229, 7.18, 5.766], [1.272, 0.677, 5.506], [8.296, 7.801, 11.266], [4.314, 1.987, 12.697], [6.145, 8.482, 9.627], [0.772, 8.767, 18.474], [1.063, 6.225, 18.157], [9.37, 1.82, 15.134], [10.087, 5.353, 22.534], [2.03, 5.359, 22.573], [7.598, 3.611, 20.765], [4.193, 3.558, 17.784], [0.882, 0.103, 22.154], [4.382, 4.158, 15.816], [10.124, 3.603, 20.576], [2.031, 8.852, 22.573], [7.345, 9.821, 13.473], [4.832, 5.365, 22.515], [8.003, 0.016, 17.991], [3.462, 8.858, 21.038], [1.113, 4.313, 18.741], [2.361, 7.758, 17.411], [3.824, 8.544, 18.748], [4.833, 1.864, 22.516], [10.201, 0.099, 16.844], [10.124, 7.105, 20.577], [4.873, 7.11, 20.556], [4.021, 6.769, 16.714], [3.709, 1.95, 19.011], [8.715, 5.361, 21.061], [7.453, 3.648, 16.359], [8.714, 1.861, 21.061], [0.882, 7.106, 22.155], [7.6, 7.113, 20.765], [6.123, 0.113, 22.148], [4.832, 8.862, 22.512], [5.188, 6.708, 18.422], [0.884, 3.604, 22.156], [2.344, 0.105, 20.755], [4.872, 3.608, 20.56], [6.31, 1.76, 14.383], [4.484, 1.71, 16.718], [3.378, 5.208, 18.913], [6.124, 3.612, 22.148], [1.445, 7.783, 15.659], [5.938, 4.741, 18.281], [7.272, 5.362, 22.578], [10.066, 3.636, 17.592], [2.346, 3.608, 20.758], [10.087, 8.861, 22.533], [9.018, 10.42, 14.414], [9.154, 6.852, 16.633], [2.034, 1.854, 22.573], [7.845, 9.827, 16.077], [6.124, 7.112, 22.145], [6.646, 7.535, 17.502], [2.11, 3.477, 17.325], [7.687, 7.8, 15.784], [4.678, 5.886, 14.781], [8.267, 1.891, 18.771], [3.463, 1.857, 21.041], [7.274, 1.864, 22.583], [7.596, 0.114, 20.766], [7.919, 3.816, 18.176], [7.272, 8.864, 22.579], [3.462, 5.36, 21.041], [4.222, 0.245, 18.139], [2.344, 7.108, 20.754], [8.714, 8.863, 21.059], [6.111, 10.39, 18.08], [2.449, 9.948, 17.165], [1.094, 1.309, 18.353], [4.871, 0.111, 20.56], [10.092, 1.854, 22.529], [10.122, 0.101, 20.574], [9.745, 7.206, 18.422], [0.455, 2.134, 16.532], [0.849, 9.979, 14.286], [9.51, 8.396, 14.513], [5.428, 0.174, 13.215], [4.478, 2.391, 14.768], [7.524, 9.588, 11.492], [6.275, 6.992, 14.727], [1.449, 1.168, 12.504], [8.832, 5.453, 18.992], [7.882, 3.16, 14.576], [5.491, 4.637, 13.37]]}, "structure_after_r2SCAN": {"cell_angstrom": [10.5, 10.5, 28.0], "elements": "Si O O O O O Si O O O O O Si Si O Si O O O Si O O O Si O Si Si Si O O Si Si O Si Si Si O O O Si Si O Si O O Si O O O O O Si O Si O O O O Si O Si O Si O O O O O O O O O O O O O O O Hf Hf O O O O O Hf Hf Hf Hf O O O O O O O Hf O Hf Hf O Hf O Hf Hf O O O O O Hf O O O O O O Hf O O O Hf O O Hf Hf O Hf O O Hf O Hf Hf O Hf O O O O O O Hf Hf O O Sc Sc Sc O O O Sc O", "tags": "1101111100111111100001001000011101100010000010000010101010100010111001111112221212212121112122112122222122211121121221121211111222122122111222111111111111", "positions_angstrom": [[10.414, 1.547, 11.903], [8.442, 8.87, 18.733], [5.498, 1.942, 7.986], [5.236, 6.263, 11.111], [9.296, 0.428, 12.359], [3.603, 7.964, 10.097], [2.507, 6.854, 9.631], [3.499, 0.01, 14.003], [8.62, 5.064, 6.887], [3.021, 6.167, 8.193], [1.79, 1.776, 14.914], [7.432, 5.13, 11.686], [5.067, 7.852, 10.775], [5.85, 4.894, 11.765], [2.235, 5.935, 10.941], [0.566, 8.269, 14.184], [1.154, 4.876, 13.14], [2.45, 4.68, 5.984], [6.457, 4.384, 8.215], [3.416, 8.642, 6.448], [3.221, 0.674, 7.626], [8.34, 5.92, 9.357], [1.993, 8.897, 7.243], [6.089, 3.212, 7.164], [0.999, 7.519, 12.82], [8.752, 9.887, 7.509], [2.376, 6.126, 6.678], [6.188, 8.374, 7.998], [5.011, 3.895, 6.161], [3.956, 1.572, 10.091], [10.083, 4.57, 12.791], [5.026, 2.03, 11.244], [9.232, 0.253, 6.209], [8.47, 6.162, 10.952], [0.814, 10.204, 17.425], [0.744, 7.982, 7.77], [3.233, 3.182, 7.979], [9.786, 8.64, 7.681], [1.091, 7.588, 9.3], [7.53, 5.58, 8.002], [8.826, 3.444, 6.788], [0.48, 1.343, 7.826], [0.002, 1.269, 6.267], [3.533, 9.895, 5.417], [9.867, 5.538, 11.49], [3.462, 3.5, 6.38], [7.404, 2.807, 6.316], [4.726, 8.61, 7.381], [8.807, 0.345, 8.828], [3.287, 2.171, 5.473], [3.27, 6.405, 13.351], [3.953, 1.818, 8.528], [5.435, 8.846, 11.975], [2.821, 0.724, 6.02], [9.912, 2.987, 12.428], [9.991, 2.781, 5.86], [5.482, 3.558, 10.913], [9.069, 2.975, 8.33], [1.904, 6.182, 12.524], [6.768, 6.92, 7.58], [9.789, 1.638, 8.887], [0.836, 6.633, 6.84], [2.003, 0.58, 13.818], [7.237, 9.408, 7.335], [6.195, 0.885, 11.405], [10.455, 1.716, 10.312], [9.049, 4.768, 13.985], [3.229, 7.18, 5.766], [1.272, 0.677, 5.506], [8.255, 7.72, 11.316], [4.249, 1.958, 12.648], [6.132, 8.456, 9.626], [0.518, 8.755, 18.101], [0.805, 6.203, 17.954], [9.257, 1.947, 14.954], [9.85, 5.351, 22.313], [1.792, 5.357, 22.353], [7.361, 3.608, 20.545], [4.0, 3.577, 17.637], [0.644, 0.101, 21.933], [4.212, 4.169, 15.688], [9.887, 3.6, 20.356], [1.794, 8.85, 22.353], [7.3, 9.691, 13.533], [4.594, 5.363, 22.294], [7.638, -0.015, 17.92], [3.225, 8.855, 20.818], [0.91, 4.312, 18.547], [2.177, 7.648, 17.232], [3.57, 8.515, 18.571], [4.596, 1.862, 22.296], [10.203, 0.088, 16.296], [9.886, 7.102, 20.357], [4.635, 7.107, 20.336], [3.895, 6.773, 16.52], [3.44, 1.958, 18.802], [8.478, 5.358, 20.841], [7.24, 3.749, 16.11], [8.477, 1.858, 20.84], [0.645, 7.103, 21.935], [7.363, 7.11, 20.545], [5.886, 0.111, 21.928], [4.594, 8.86, 22.292], [5.075, 6.776, 18.199], [0.646, 3.602, 21.935], [2.106, 0.103, 20.535], [4.634, 3.606, 20.34], [6.297, 1.732, 14.268], [4.369, 1.723, 16.568], [3.105, 5.203, 18.695], [5.887, 3.609, 21.928], [1.329, 7.657, 15.457], [5.736, 4.794, 18.09], [7.034, 5.36, 22.357], [9.87, 3.601, 17.429], [2.109, 3.606, 20.538], [9.85, 8.859, 22.312], [9.002, 10.484, 14.403], [8.922, 6.857, 16.391], [1.796, 1.852, 22.352], [7.758, 9.889, 16.023], [5.887, 7.11, 21.925], [6.481, 7.594, 17.227], [1.908, 3.481, 17.124], [7.561, 7.892, 15.472], [4.58, 5.886, 14.664], [7.968, 1.893, 18.549], [3.226, 1.855, 20.821], [7.037, 1.862, 22.363], [7.359, 0.112, 20.546], [7.739, 3.828, 17.919], [7.034, 8.862, 22.358], [3.225, 5.358, 20.82], [3.929, 0.252, 17.915], [2.106, 7.105, 20.533], [8.477, 8.861, 20.839], [5.781, 10.255, 17.92], [2.326, 9.852, 16.851], [0.898, 1.189, 18.039], [4.634, 0.108, 20.339], [9.854, 1.852, 22.309], [9.885, 0.099, 20.354], [9.496, 7.205, 18.172], [0.355, 2.176, 16.286], [0.862, 9.893, 14.065], [9.446, 8.418, 14.364], [5.386, 0.102, 13.197], [4.489, 2.445, 14.638], [7.506, 9.507, 11.542], [6.148, 6.998, 14.505], [1.409, 1.168, 12.405], [8.574, 5.47, 18.768], [7.778, 3.256, 14.349], [5.481, 4.555, 13.328]]}, "run_times": ["melt and quench of 2 cells with the learned potential PET-MAD, 64 runs (154 atoms): 1,883 to 4,346 s each on 4 vCPUs (AMD EPYC, Intel Xeon).", "r²SCAN relaxation, 128 runs (154 atoms): 101 to 874 s each on 16 vCPUs (AMD EPYC, Intel Xeon).", "HSE06 single point, 4 runs (154 atoms): 328 to 434 s each on 16 vCPUs (AMD EPYC)."]}